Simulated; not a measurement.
{"formula": "Ba8Y4CuW3O24", "space_group": "I4/mmm", "property": "effective masses", "method": {"name": "r²SCAN without spin–orbit coupling or phonons, as the bare bands' conductivity masses, averaged over each edge's carriers at 300 K", "program": "The DFT code and BoltzTraP2 26.3.1", "known_error": "We have no test on magnets or on bands as narrow as its holes', whose masses depend strongly on the functional, and whose real carriers often hop as small polarons."}, "notes": ["A carrier's mass is the harmonic mean over directions.", "The distance to the next band is the least at one k-point, among the states within 0.1 eV of the edge.", "Spin–orbit coupling on its heavy atoms can change the masses markedly.", "The moments are held in their order, which a real crystal may have lost at 300 K. Another order, even of nearly the same energy, can halve or double a heavy mass.", "Values are capped at 50 mₑ. A heavier mass is only rough, and the interpolation's noise can make it far too light.", "The calculated cell is nearly 8 copies of a smaller one. That folds the bands, so the next band can be the same one, brought from another wavevector.", "The remaining notes are on the crystal's structure and ground state.", "r²SCAN binds monovalent Cu in oxides too weakly against divalent Cu and the metal, by about 0.1 eV for each Cu atom in our test against measurement. So it makes Cu₂O unstable against CuO and Cu, though the real one is stable.", "r²SCAN can choose the wrong magnetic order, or give one to a crystal that really has none."], "caution": "Some of these results are doubtful; see the notes after them.", "structure": {"cell": {"a": 8.372, "c": 17.082}, "sites": [["Ba", "16m", 0.2319, 0.2319, 0.1183], ["Y", "4c", 0, 0.5, 0], ["Y", "4e", 0, 0, 0.2579], ["Cu", "2a", 0, 0, 0], ["W", "2b", 0, 0, 0.5], ["W", "4d", 0, 0.5, 0.25], ["O", "4e", 0, 0, 0.1352], ["O", "4e", 0, 0, 0.3888], ["O", "8g", 0, 0.5, 0.1355], ["O", "8i", 0.2424, 0, 0], ["O", "8j", 0.2692, 0.5, 0], ["O", "16n", 0, 0.2712, 0.2537]], "relaxed_in": "r²SCAN", "starting_structure": "a calculated one from the Materials Project"}, "values": {"electron_mass_mₑ": 0.77, "electron_masses_by_direction_mₑ": {"in the ab plane": 0.51, "along c": "over 50"}, "electron_density_of_states_mass_mₑ": 1.6, "effective_density_of_conduction_states_at_300_K_per_cm3": 5e+19, "distance_to_the_next_conduction_band_of_its_spin_eV": 0.15, "hole_mass_mₑ": 12, "hole_masses_by_direction_mₑ": {"in the ab plane": 23, "along c": 6.1}, "hole_density_of_states_mass_mₑ": 6.7, "effective_density_of_valence_states_at_300_K_per_cm3": 4.3e+20, "distance_to_the_next_valence_band_of_its_spin_eV": 0.53}, "ground_state": {"method": "r²SCAN", "program": "dft", "energy_above_hull_meV_per_atom": 23, "magnetic_order": "antiferromagnetic"}, "notes_on_the_results": {"notes": ["Electrons: 0.51 mₑ in the ab plane and 150 along c, with a harmonic mean of 0.77. Their density-of-states mass, with all bands and valleys, is 1.59 mₑ. At the edge's own wavevector, the next band of its spin lies 0.24 eV higher. Among the states within 0.1 eV of the edge, that vertical distance falls to about 0.15 eV.", "The gap of these bands, 0.66 eV, is well under HSE06's, 2.35, but HSE06 can overstate the gaps of such compounds, so either may be the nearer.", "The remaining notes are on the crystal's structure and ground state.", "Without a U, the gap in r²SCAN of a compound with moments on an open d shell can be several times too narrow."]}, "run_times": {"this_property": ["r²SCAN single point with band energies, 8 runs (80 atoms, 64 k-points, spin-polarised): from 2.7 min (bands at 14 k-points) to 9.7 min (bands at 160 k-points) on 16 vCPUs (AMD EPYC), summing to 56 min.", "BoltzTraP2, band interpolation and Boltzmann transport (80 atoms, 14 bands, 325 irreducible k-points): 3 s on 4 vCPUs (AMD EPYC).", "Together these used 15 vCPU-hours."]}}